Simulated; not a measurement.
{"formula": "Na2ReF7", "space_group": "C2/c", "property": "a calculation that gave no result", "of": {"calculation": "magnetocrystalline anisotropy", "settings": {"functional": "r2SCAN", "self-consistent": false}}, "method": {"name": "magnetocrystalline anisotropy, for the crystal as relaxed in r²SCAN", "program": "dft"}, "notes": ["The remaining notes are on the crystal's structure and ground state.", "With spin–orbit coupling a gap in r²SCAN is usually too narrow, so it needn't be nearer the real one than the gap without.", "The magnetic orders were compared without spin–orbit coupling, which is strong on Re, and can change which is lowest.", "r²SCAN can choose the wrong magnetic order, or give one to a crystal that really has none."], "caution": "The crystal's structure or ground state is in some doubt; see the notes after the results.", "structure": {"cell": {"a": 12.469, "b": 6.135, "c": 8.615, "beta": 128.01}, "sites": [["Na", "8f", 0.1927, 0.0806, 0.2887], ["Re", "4e", 0, 0.6261, 0.25], ["F", "4e", 0, 0.9428, 0.25], ["F", "8f", 0.0872, 0.3272, 0.027], ["F", "8f", 0.1192, 0.3723, 0.3766], ["F", "8f", 0.1627, 0.2995, 0.7774]], "relaxed_in": "r²SCAN", "starting_structure": "a calculated one from the Alexandria database"}, "ground_state": {"method": "r²SCAN", "program": "dft", "energy_above_hull_meV_per_atom": 2, "magnetic_order": "antiferromagnetic"}, "notes_on_the_results": {"notes": ["The anisotropy is not settled, since second variation couldn't be solved, and self-consistent runs alone aren't made for an order of so low a symmetry. The finest k-mesh has 36 points, with a smearing of 0.05 eV.", "The remaining notes are on the crystal's structure and ground state.", "Without a U, the gap in r²SCAN of a compound with moments on an open d shell can be several times too narrow."]}, "run_times": {"this_calculation": ["r²SCAN single point with force-theorem magnetic anisotropy, stopped by an error (20 atoms, 36 k-points, spin-polarised): 58 s on 16 vCPUs (Intel Xeon).", "r²SCAN single point (20 atoms, 36 k-points, spin-polarised): 74 s on 4 vCPUs (Intel Xeon).", "pymatgen, Ewald sums of magnetic dipoles: 1 s on 4 vCPUs (AMD EPYC).", "Together these used 20 vCPU-minutes."]}}